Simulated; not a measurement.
{"formula": "TiPt5Al", "space_group": "P4/mmm", "property": "Bader charges", "method": {"name": "r²SCAN, with Bader's analysis of the density", "program": "our DFT code", "known_error": "In our tests on over 100 crystals, our DFT code's and VASP's mean charges of an element differed by 0.01 e in the median, and by about 0.3 e at most, in perchlorates, where our DFT code's match a calculation with all the electrons."}, "notes": ["Sites are numbered by element in the order of the structure's list, and are given only where an element's atoms differ by 0.05 e or more.", "A Bader charge is not an oxidation state: in a salt it's usually smaller, and in an alloy it also counts how the atoms share the space.", "Our own script averages the atoms' charges, and gives any maximum of the density on a bond between two like atoms of a non-metal or metalloid to those atoms.", "Electrons between the atoms, as in an electride, count as an atom's unless the density has a maximum there.", "The values leave out spin–orbit coupling."], "structure": {"cell": {"a": 3.938, "c": 7.023}, "sites": [["Ti", "1a", 0, 0, 0], ["Pt", "1c", 0.5, 0.5, 0], ["Pt", "4i", 0, 0.5, 0.2767], ["Al", "1d", 0.5, 0.5, 0.5]], "relaxed_in": "r²SCAN", "starting_structure": "a calculated one from the Alexandria database"}, "values": {"mean_charges_e": {"Ti": 1.71, "Pt": -0.79, "Al": 2.21}, "charges_of_unlike_sites_e": {"Pt1": -0.51, "Pt2": -0.85}, "mean_basin_volumes_Å3": {"Ti": 8.8, "Pt": 19.1, "Al": 4.4}}, "ground_state": {"method": "r²SCAN", "program": "our DFT code", "energy_above_hull_meV_per_atom": 20, "magnetic_order": "none"}, "run_times": {"this_property": ["Our DFT code, r²SCAN single point with Bader charges (7 atoms, 810 k-points): 21 s on 4 vCPUs (AMD EPYC)."]}}